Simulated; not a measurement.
{"formula": "KEuPSe4", "space_group": "P2_1/m", "property": "relaxed structure and ground state", "method": {"name": "r²SCAN+rVV10", "program": "dft", "in_general": "The crystal is relaxed with density functional theory in a plane-wave PAW code, using r²SCAN+rVV10, with spin. That is r²SCAN, a meta-GGA functional, with the nonlocal rVV10 term for dispersion forces. DFT starts from a learned potential's guess (PET-MAD or PET-OMat) where that lies near the starting structure, and from the starting structure too where the guess goes far. A few collinear magnetic orders are tried wherever a moment survives, and the relaxation keeps the starting symmetry unless such an order lowers it. All this is at 0 K, for perfectly ordered crystals, without zero-point energy, spin–orbit coupling or a Hubbard U.", "caveats": ["r²SCAN can make the volume of a compound of divalent Eu 5% too small. It also binds trivalent Eu too weakly, by about 0.6 eV for each Eu atom beyond its usual error, in our test against measurement."]}, "notes": ["r²SCAN can make the volume of a compound of divalent Eu 5% too small. It also binds trivalent Eu too weakly, by about 0.6 eV for each Eu atom beyond its usual error, in our test against measurement."], "caution": "Some of these results are doubtful; see the notes after them.", "values": {"volume_Å3_per_atom": 28.44, "density_g_per_cm3": 4.49, "formation_energy_eV_per_atom": -1.155, "cohesive_energy_eV_per_atom": 3.68, "band_gap_eV": 0.16, "least_direct_gap_eV": 0.16, "magnetic_order": "antiferromagnetic", "net_spin_moment_μB_per_formula_unit": 0.0, "largest_atomic_spin_moment_μB": 6.83}, "structure": {"cell": {"a": 6.797, "b": 6.902, "c": 8.912, "beta": 107.77}, "sites": [["K", "2e", 0.2266, 0.25, 0.4308], ["Eu", "2e", 0.2715, 0.25, 0.9512], ["P", "2e", 0.702, 0.25, 0.8044], ["Se", "2e", 0.8787, 0.25, 0.0586], ["Se", "2e", 0.9021, 0.25, 0.6514], ["Se", "4f", 0.4938, 0.5042, 0.7583]], "relaxed_in": "r²SCAN+rVV10", "starting_structure": "a measured one from the Crystallography Open Database", "before_relaxation": {"space_group": "P2_1/m", "cell": {"a": 6.847, "b": 6.952, "c": 9.044, "beta": 107.68}, "sites": [["K", "2e", 0.2265, 0.25, 0.4305], ["Eu", "2e", 0.2713, 0.25, 0.9525], ["P", "2e", 0.6985, 0.25, 0.8037], ["Se", "2e", 0.8702, 0.25, 0.0529], ["Se", "2e", 0.9007, 0.25, 0.655], ["Se", "4f", 0.4951, 0.5018, 0.7558]]}}, "measured": ["Measured at 173 K: a = 6.847 Å, b = 6.952 Å, c = 9.044 Å and β = 107.68° (Aitken et al., Inorganic Chemistry, 2000; COD 4320829). The relaxed volume is 2.9% smaller. In the measured cell, the relaxed fractional coordinates put every atom within 0.07 Å of its measured place."], "notes_on_the_results": {"notes": ["Relaxed KEuPSe₄: space group P2_1/m, 14 atoms in the primitive cell, 28.44 Å³ per atom, 4.49 g/cm³", "Neighbours: K has 8 Se at 3.36 to 3.58 Å. Eu has 8 Se (6 at 3.06 to 3.15 and 2 at 3.59 Å) [1 more Se at 3.94 Å]. P has 4 Se (1 at 2.20, 2 at 2.21 and 1 at 2.22 Å). Se1 has 1 P at 2.22 Å, 3 Eu (1 at 3.10 and 2 at 3.59 Å) and 1 K at 3.44 Å. Se2 has 1 P at 2.20 Å, 1 Eu at 3.06 Å and 3 K (1 at 3.37 and 2 at 3.58 Å). Se3 has 1 P at 2.21 Å, 2 Eu at 3.10 and 3.15 Å and 2 K at 3.36 and 3.41 Å. The shortest Eu–P distance is 3.55 Å and K–P 3.87 Å.", "DFT ends in this structure both from the starting structure and from a learned potential's guess.", "Formation energy: −1.155 eV per atom, from bcc K (space group Im-3m), distorted bcc Eu (space group Cmme, antiferromagnetic in r²SCAN+rVV10), black P (space group Cmce; measured enthalpies usually start from red P or else from white P, which lies higher) and trigonal Se (space group P3_121).", "Magnetism: undecided, since the lowest states are too close to rank with confidence. One has a net moment of 7.0 μB per formula unit, and the results here are for another, which is antiferromagnetic, with no net moment. Spins are opposed in half of the Eu–Eu pairs at 4.55 Å and in half at 5.31 Å. The spins form (011) layers 2.1 to 3.2 Å apart, two up and two down. The pairs that Se bridges at over 140° are Eu–Se–Eu at 6.80 Å (150°), all parallel; and Eu–Se–Eu at 6.90 Å (148°), all opposed. The moments within atomic spheres, whose radii are about 0.4 of each atom's shortest bond and so grow with it, are Eu ±6.83 μB.", "This is the lowest state found from ten collinear starts. On the structure relaxed from parallel spins, rougher runs with fewer k-points give the states these energies in meV per Eu, by the share of Eu–Eu pairs that are opposed: this order (half at 4.55 Å, half at 5.31 Å, none at 6.80 Å, all at 6.90 Å and half at 8.49 Å), −0.5; half at 4.55 Å, half at 5.31 Å, all at 6.80 Å, all at 6.90 Å and half at 8.49 Å, −0.3; none at 4.55 Å, none at 5.31 Å, none at 6.80 Å, none at 6.90 Å and all at 8.49 Å, −0.3; parallel, 0. With the full k-points, and relaxed only where that promised a gain, this state lies 0.4 meV per Eu below parallel spins. Relaxing this order promised next to no gain, so its structure is the one to which the parallel start relaxed. The list leaves out further states, from 0.0 up.", "Band gap (r²SCAN+rVV10): 0.16 eV, direct. That is in the zone of the magnetic cell, which is twice as large as the crystal's primitive cell and folds its bands. But r²SCAN puts europium's filled 4f states too high, so the real gap may be much wider."], "on_the_method": {"caveats": ["Band gap (r²SCAN+rVV10): 0.16 eV, direct. That is in the zone of the magnetic cell, which is twice as large as the crystal's primitive cell and folds its bands. But r²SCAN puts europium's filled 4f states too high, so the real gap may be much wider."]}}, "run_times": {"this_calculation": ["r²SCAN+rVV10 single point, 2 runs (14 atoms, 24 k-points, spin-polarised): 23 to 24 s each on 4 vCPUs (AMD EPYC).", "r²SCAN+rVV10 single point, 19 runs (spin-polarised): from 10 s (14 atoms, 96 k-points, light settings) to 96 s (28 atoms, 120 k-points) on 16 vCPUs, summing to 10 min.", "r²SCAN+rVV10 relaxation, 2 runs (14 atoms, spin-polarised): 16 s (24 k-points, 5 steps) and 43 s (54 k-points, 7 steps) on 16 vCPUs (AMD EPYC).", "r²SCAN+rVV10 single point with band energies, 2 runs (28 atoms, 120 k-points, spin-polarised): 2.7 min (bands at 44 k-points) and 4.3 min (bands at 125 k-points) on 16 vCPUs (AMD EPYC).", "Together these used 5.0 vCPU-hours."]}}